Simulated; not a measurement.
{"formula": "Ti3Sn", "space_group": "Pm-3m", "property": "surface energy and work function", "of": {"face": "(1 0 0)", "terminations": ["2 Ti, with TiSn at 2.10 Å beneath it as cut", "TiSn, with 2 Ti at 2.10 Å beneath it as cut"]}, "method": {"name": "r²SCAN on a slab", "program": "dft", "known_error": "In our r²SCAN tests on four faces of Fe and Ni, work functions were 0.25 to 1.0 eV too low, and Fe's mean surface energy matched measurement; other magnets' are untested."}, "notes": ["Those differ slightly, which adds to the error of any difference between the runs, and can by itself fail a check.", "The surface stress is rough: in our test on one face of a metal, it went from 0.8 to 1.9 N/m with the mesh and the thickness.", "The moments are sizes, for each element's outermost atoms, however deep those lie. Each is within a sphere whose radius is about 0.4 of its atom's shortest bond, so a change in that bond at the face changes the value by that alone.", "The cut breaks 22.8 Ti–Sn (2.96 Å) and 22.8 Ti–Ti (2.96 Å) bonds per nm², for the two new faces together.", "The slab's two sides differ, so its energy and stress are their means, and any pair of numbers is in the order of the terminations.", "The slab is bare and stoichiometric. A learned potential (PET-OMat) chose its cut and starting positions, from which r²SCAN relaxed it, with its middle held. A reconstruction may have been missed, and no other thickness was tried.", "The values leave out spin–orbit coupling.", "The remaining notes are on the crystal's structure and ground state.", "A real form can lie above another if it is made at high pressure or temperature. DFT can also misrank two forms, as r²SCAN puts rutile above anatase, and hcp Co above bcc.", "r²SCAN can give a metal moments that are too large, or that the real one lacks, and can choose the wrong order."], "caution": "Some of these results are doubtful; see the notes after them.", "structure": {"cell": {"a": 4.192}, "sites": [["Ti", "3c", 0, 0.5, 0.5], ["Sn", "1a", 0, 0, 0]], "relaxed_in": "r²SCAN", "starting_structure": "a calculated one from the Materials Project", "slab": {"atoms": 12, "thickness_A": 12.6, "surface_cell": {"a": 4.19, "b": 4.19, "gamma": 90.0}}}, "values": {"mean_surface_energy_J_per_m2": 1.65, "work_function_eV": [4.04, 4.0], "mean_tensile_surface_stress_averaged_over_directions_N_per_m": 2.3, "outer_atoms_move_out_from_slab_middle_A": [{"Ti": -0.15}, {"Ti": -0.05, "Sn": 0.03}], "moment_within_spheres_of_topmost_atoms_μB": [{"Ti": 0.79}, {"Ti": 1.11}], "their_moment_within_spheres_in_the_crystal_μB": [{"Ti": 1.07}, {"Ti": 1.07}]}, "ground_state": {"method": "r²SCAN", "program": "dft", "energy_above_hull_meV_per_atom": 41, "magnetic_order": "ferromagnetic"}, "notes_on_the_results": {"notes": ["The slab was started in the crystal's magnetic order, and no other was tried, but the spins of some Ti atoms near a face turned over.", "The remaining notes are on the crystal's structure and ground state.", "The crystal lies 41 meV per atom above another structure of this formula, one built by analogy in space group Pm-3n."]}, "run_times": {"this_property": ["The learned potential PET-OMat, first guess at the structure, which DFT may not use (4 atoms): 13 s on 4 vCPUs (Intel Xeon).", "The learned potential PET-OMat, screening and relaxations of candidate slabs, 3 runs (at most 96 atoms): from 26 s (1 face) to 73 s (8 faces) on 16 vCPUs, summing to 2.1 min.", "r²SCAN relaxation in a fixed cell, 3 runs (spin-polarised, cell with vacuum): from 93 s (12 atoms, 81 k-points, 4 steps) to 13 min (32 atoms, 35 k-points, 7 steps) on 16 vCPUs (AMD EPYC), summing to 18 min.", "r²SCAN single point, 2 runs (spin-polarised, cell with vacuum): 70 s (20 atoms, 100 k-points) and 3.2 min (16 atoms, 130 k-points) on 16 vCPUs (AMD EPYC).", "r²SCAN single point (32 atoms, 70 k-points, spin-polarised, cell with vacuum): 42 min on 32 vCPUs (Intel Xeon).", "r²SCAN single point, 3 runs (4 atoms, spin-polarised): from 20 s (2,704 k-points) to 55 s (2,860 k-points) on 4 vCPUs (AMD EPYC), summing to 2.2 min.", "r²SCAN single point, 3 runs (spin-polarised): from 23 s (12 atoms, 169 k-points, cell with vacuum) to 1.8 min (32 atoms, 70 k-points, cell with vacuum) on 16 vCPUs (AMD EPYC), summing to 2.7 min.", "r²SCAN relaxation in a fixed cell, 2 runs (spin-polarised, cell with vacuum, 6 steps): 46 s (16 atoms, 63 k-points) and 1.9 min (32 atoms, 35 k-points) on 16 vCPUs (AMD EPYC).", "r²SCAN single point, with its SCF unconverged (32 atoms, 70 k-points, spin-polarised, cell with vacuum): 17 min on 16 vCPUs (AMD EPYC).", "Together these used 35 vCPU-hours.", "These runs were for 5 cuts of its faces together."]}}